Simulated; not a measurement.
{"formula": "Pd3Ag4", "space_group": "Immm", "property": "electric field gradients and quadrupole couplings", "method": {"name": "r²SCAN", "program": "our DFT code", "known_error": "In our tests on 74 crystals, 83 quadrupole couplings of various elements lay typically 10% from the measured ones, and within 25% four times in five, though small ones can be far off."}, "notes": ["The gradients are for atoms at rest. Vzz is the tensor's principal value of largest size. A coupling is the size of eQVzz/h, for the isotope's tabulated quadrupole moment Q (Stone, IAEA, INDC(NDS)-0833, 2021). A site's number counts its element's sites in the structure's order."], "caution": "Some of these results are doubtful; see the notes after them.", "values": {"sites": {"Pd1": {"Vzz_1e21_V_per_m2": -0.58, "asymmetry": 0.7, "Vzz_axis": "along c (towards a neighbouring Pd)", "isotope": "105Pd", "quadrupole_coupling_size_MHz": 9.19, "highest_NQR_line_MHz": 2.56}, "Pd2": {"Vzz_1e21_V_per_m2": -0.45, "asymmetry": 0.45, "Vzz_axis": "along a (towards a neighbouring Pd)", "isotope": "105Pd", "quadrupole_coupling_size_MHz": 7.13, "highest_NQR_line_MHz": 2.06}, "Ag1": {"Vzz_1e21_V_per_m2": 0.66, "asymmetry": 0.45}, "Ag2": {"Vzz_1e21_V_per_m2": -1.8, "asymmetry": 0.01}}}, "structure": {"cell": {"a": 2.85, "b": 3.981, "c": 19.929}, "sites": [["Pd", "2a", 0, 0, 0], ["Pd", "4i", 0, 0, 0.1424], ["Ag", "4i", 0, 0, 0.2868], ["Ag", "4i", 0, 0, 0.429]], "relaxed_in": "r²SCAN", "starting_structure": "a calculated one from the Alexandria database"}, "ground_state": {"method": "r²SCAN", "program": "our DFT code", "energy_above_hull_meV_per_atom": 6, "magnetic_order": "none"}, "notes_on_the_results": {"notes": ["At Pd1, a coarser mesh of k-points changes the gradient by 7%.", "At Pd2, a coarser mesh of k-points changes the gradient by 8%.", "By Löwdin's projections, Pd1's d orbitals hold 9.51 electrons, and dxy + dx²−y² − (dxz + dyz)/2 − dz² is +0.02, with z along the axis of Vzz; Pd2's d orbitals hold 9.54 electrons, and dxy + dx²−y² − (dxz + dyz)/2 − dz² is +0.02, with z along the axis of Vzz. These counts move charge from anions to cations, so they compare only between sites with like neighbours, and to about 0.03 electron. A positive imbalance makes Vzz more positive, but uneven p orbitals, which aren't counted, often outweigh it.", "The gradient at Pd1 and Pd2 is what is left of large parts that cancel. In our repeats of gradients over 0.3 × 10²¹ V/m² that passed our other checks, our DFT code's and VASP's sizes differed by over a quarter at 3 of 36 sites of Pd and 12 of 55 of Pt.", "At Ag1 and Ag2, a coarser mesh of k-points may change the gradient by up to a quarter, or by 0.04 × 10²¹ V/m² where it is small."]}, "run_times": {"this_property": ["Our DFT code, r²SCAN single point with electric field gradients, 2 runs (7 atoms): 19 s (2,160 k-points) and 28 s (4,320 k-points) on 16 vCPUs (AMD EPYC).", "Our DFT code, r²SCAN single point (7 atoms, 784 k-points): 30 s on 4 vCPUs (AMD EPYC).", "Together these used 15 vCPU-minutes."]}}